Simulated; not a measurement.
{"formula": "Fr2NaYCl6", "space_group": "Fm-3m", "property": "refractive index and optical absorption", "method": {"name": "r²SCAN+rVV10 by independent particles, moved to HSE06's gap, without excitons, local fields, phonons or spin–orbit coupling", "program": "dft", "known_error": "In our tests on 54 crystals with direct gaps over 1.2 eV, it missed the refractive index measured below the gap by 3% on average, while Abbe numbers were about a quarter too high, and absorption near the edge was often only half the measured."}, "notes": ["The onsets rest on HSE06's gap, which is too narrow in such halides, and leave out excitons, which lower a real edge and so take back part of that error. In our tests on five, that gap lay from 1.5 eV under the measured edge of absorption to 0.3 above it.", "The remaining notes are on the crystal's structure and ground state.", "Nearly all the compounds of Fr from which the hull is built are copies of like elements' compounds, so a missing competing phase is likelier than usual.", "The gap of a halide in r²SCAN+rVV10 is typically 25 to 35% too narrow, by our tests."], "structure": {"cell": {"a": 10.702}, "sites": [["Fr", "8c", 0.25, 0.25, 0.25], ["Na", "4a", 0, 0, 0], ["Y", "4b", 0.5, 0.5, 0.5], ["Cl", "24e", 0.2548, 0, 0]], "relaxed_in": "r²SCAN+rVV10", "starting_structure": "a guess, made by putting other elements into another crystal's structure, with its cell estimated from like compounds, by learned potentials and a fit to DFT's volumes"}, "values": {"refractive_index_at_long_wavelengths": 1.7, "electronic_permittivity": 2.89, "refractive_index_at_589_nm": 1.72, "abbe_number": 46, "onset_of_direct_absorption_at_1_per_μm_eV": 6.67, "onset_above_band_gap_eV": 0.14, "onset_of_direct_absorption_at_10_per_μm_eV": 6.82, "direct_absorption_at_589_nm_per_μm": 0, "efficiency_of_an_ideal_solar_cell_0.5_μm_thick_by_direct_absorption_percent": 0.0}, "ground_state": {"method": "r²SCAN+rVV10", "program": "dft", "energy_above_hull_meV_per_atom": 0, "magnetic_order": "none"}, "notes_on_the_results": {"notes": ["Every transition is moved up by 0.92 eV, which makes the least direct gap 6.53 eV, as in HSE06. That is also its band gap.", "The transition across r²SCAN+rVV10's least direct gap, at Γ, is forbidden or nearly so: its Kane energy 2|p|²/m is under 0.01 eV. The first transition at that point whose mean Kane energy is 1 eV or more lies 0.16 eV higher.", "Up to 14 eV, the mean ε₂, smoothed by 0.1 eV, has peaks of 4.1 at 7.2 eV, 4.6 at 9.5 eV and 4.3 at 10.1 eV."]}, "run_times": {"this_property": ["HSE06 single point with band energies (10 atoms, 16 k-points, bands at 2 k-points): 8 s on 16 vCPUs (Intel Xeon).", "r²SCAN+rVV10 single point with independent-particle optics, 2 runs (10 atoms, 4×4×4 k-mesh): 36 s (1 k-point for the optics, 39 empty bands) and 3.2 min (64 empty bands, k·p interpolation between the k-points) on 4 vCPUs (Intel Xeon).", "Together these used 17 vCPU-minutes."]}}